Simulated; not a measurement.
{"formula": "BaInOsO6", "space_group": "P312", "property": "Bader charges", "method": {"name": "r²SCAN, with Bader's analysis of the density", "program": "our DFT code", "known_error": "In our tests on over 100 crystals, our DFT code's and VASP's mean charges of an element differed by 0.01 e in the median, and by about 0.3 e at most, in perchlorates, where our DFT code's match a calculation with all the electrons."}, "notes": ["A Bader charge is not an oxidation state: in a salt it's usually smaller, and in an alloy it also counts how the atoms share the space.", "Our own script averages the atoms' charges, and gives any maximum of the density on a bond between two like atoms of a non-metal or metalloid to those atoms.", "The values leave out spin–orbit coupling.", "The remaining notes are on the crystal's structure and ground state.", "The magnetic orders were compared without spin–orbit coupling, which is strong on Os, and can change which is lowest.", "r²SCAN can choose the wrong magnetic order, or give one to a crystal that really has none."], "caution": "The crystal's structure or ground state is in some doubt; see the notes after the results.", "structure": {"cell": {"a": 5.49, "c": 5.488}, "sites": [["Ba", "1a", 0, 0, 0], ["In", "1d", "1/3", "2/3", 0.5], ["Os", "1f", "2/3", "1/3", 0.5], ["O", "6l", 0.4125, 0.0352, 0.7004]], "relaxed_in": "r²SCAN", "starting_structure": "a calculated one from the Alexandria database"}, "values": {"mean_charges_e": {"Ba": 1.71, "In": 1.98, "Os": 2.77, "O": -1.08}, "mean_basin_volumes_Å3": {"Ba": 26.3, "In": 12.1, "Os": 9.6, "O": 15.8}}, "ground_state": {"method": "r²SCAN", "program": "our DFT code", "energy_above_hull_meV_per_atom": 75, "magnetic_order": "antiferromagnetic"}, "notes_on_the_results": {"notes": ["The remaining notes are on the crystal's structure and ground state.", "In its magnetic order, a distortion shifts atoms by up to 0.01 Å, which is averaged out in the structure that is given.", "Without a U, the gap in r²SCAN of a compound with moments on an open d shell can be several times too narrow."]}, "run_times": {"this_property": ["Our DFT code, r²SCAN single point with Bader charges (18 atoms, 384 k-points, spin-polarised): 2.5 min on 16 vCPUs (Intel Xeon)."]}}